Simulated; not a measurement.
{"series": "Ti(N(CH3)2)* → Ti* + N(CH3)2*, on the clean faces of conductors", "what_changes": "the face", "about": "These values are gathered from the members' own records, and the series may have further members that aren't given here. A pair of members is compared in the methods that have both. The methods disagree on it if two put it in opposite orders, each by more than any stated margin, and it's otherwise too close to tell if one is within that margin. Signs are counted likewise. A percentage is null where the mean size is within the margin. Agreement between methods doesn't show that they're right.", "quantities": [{"quantity": "the reaction's energy, in eV", "methods_and_checks": ["Plane-wave PAW DFT. rev-vdW-DF2 made the structures and vibrations, from starts that learned potentials proposed, and r²SCAN+rVV10, optB88-vdW and RPBE are single points on those structures. optB88-vdW is close kin to rev-vdW-DF2, so their agreement shows little, and RPBE has no dispersion, so it binds large fragments too weakly. A star marks what is adsorbed. Each fragment is alone in its cell on a clean face, where a film that grows is crowded and rough. Energies are electronic, with no zero-point energy unless they say so. Against 9 binding energies of H, O and small molecules on Ru, Rh and Ir, derived from measurements, the mean absolute error was 0.33 eV (29% of the mean size) in rev-vdW-DF2, 0.49 (43%) in r²SCAN+rVV10, 0.33 (29%) in optB88-vdW and 0.29 (25%) in RPBE. In rev-vdW-DF2, all of them were too strong. RPBE's error is mostly that of NH₃ and two alkanes, which it binds too weakly or not at all. In rev-vdW-DF2, 7 differences between them of over 0.2 eV (0.61 on average) were 25% off, and 100% had the right sign. So rev-vdW-DF2 missed our pass mark (0.2 eV and 25%, with differences under 50% off and 85% right in sign). Trends between faces are barely tested. No measured case had a halogen, a precursor or a large ligand, or was on Mo or a compound. In all 26 whole reactions that were checked against tabulated enthalpies (of metal halides, carbonyls and RuO₄), all four methods put the way from the gaseous precursor to the film too far uphill, by a mean 1.6 to 1.9 eV a molecule (47% to 57% of the mean size). Their spread doesn't show this error, and how it's shared among the steps is unknown."], "members": [{"member": "Al₃Ti(110)", "note": "Ti(N(CH3)2)* had the program's warning on its electronic state: unconfirmed state.", "rev-vdW-DF2": 0.42, "r²SCAN+rVV10": 0.47, "optB88-vdW": 0.4, "RPBE": 0.41}, {"member": "C49-TiSi₂(021)", "rev-vdW-DF2": 0.23, "r²SCAN+rVV10": 0.2, "optB88-vdW": 0.3, "RPBE": 0.68}, {"member": "C54-TiSi₂(111)", "rev-vdW-DF2": 0.46, "r²SCAN+rVV10": 0.37, "optB88-vdW": 0.5, "RPBE": 0.8}, {"member": "C54-TiSi₂(131)", "rev-vdW-DF2": 0.65, "r²SCAN+rVV10": 0.72, "optB88-vdW": 0.62, "RPBE": 0.52}, {"member": "TiN(100)", "rev-vdW-DF2": 1.16, "r²SCAN+rVV10": 1.45, "optB88-vdW": 1.16, "RPBE": 1.11}, {"member": "TiSi(210)", "rev-vdW-DF2": 0.88, "r²SCAN+rVV10": 0.9, "optB88-vdW": 0.92, "RPBE": 0.94}, {"member": "Ti₅Si₃(0001)", "note": "Ti(N(CH3)2)* has no spin in r²SCAN+rVV10, which would make the slab a stronger magnet. Its energy includes rev-vdW-DF2's change with spin less the clean slab's, of -0.03 eV. Ti(N(CH3)2)* had the program's warning on its electronic state: unconfirmed state. Ti* has no spin in r²SCAN+rVV10, which would make the slab a stronger magnet. Its energy includes rev-vdW-DF2's change with spin less the clean slab's, of -0.09 eV. N(CH3)2* has no spin in r²SCAN+rVV10, which would make the slab a stronger magnet. Its energy includes rev-vdW-DF2's change with spin less the clean slab's, of -0.04 eV. N(CH3)2* had the program's warning on its electronic state: unconfirmed state.", "rev-vdW-DF2": -0.06, "optB88-vdW": -0.02, "RPBE": 0.11}, {"member": "γ-TiAl(110)", "note": "Ti(N(CH3)2)* has a moment, but r²SCAN+rVV10 would make the whole slab a magnet. So that method ran without spin, and its energy includes rev-vdW-DF2's change with spin, of -0.01 eV. Ti* has a moment, but r²SCAN+rVV10 would make the whole slab a magnet. So that method ran without spin, and its energy includes rev-vdW-DF2's change with spin, of -0.03 eV.", "rev-vdW-DF2": 0.59, "r²SCAN+rVV10": 0.71, "optB88-vdW": 0.56, "RPBE": 0.62}]}, {"quantity": "the barrier, as the rise from the reactants to the highest of them, the top and the products, in eV", "methods_and_checks": ["Plane-wave PAW DFT. rev-vdW-DF2 made the structures and vibrations, from starts that learned potentials proposed, and r²SCAN+rVV10, optB88-vdW and RPBE are single points on those structures. optB88-vdW is close kin to rev-vdW-DF2, so their agreement shows little, and RPBE has no dispersion, so it binds large fragments too weakly. A star marks what is adsorbed. Each fragment is alone in its cell on a clean face, where a film that grows is crowded and rough. Energies are electronic, with no zero-point energy unless they say so. Against 15 barriers of small molecules on Ru, Rh, Ir and NiAl, derived from measurements (three are those of functionals that match molecular beams, one of them RPBE), the mean absolute error was 0.41 eV (46% of the mean size) in rev-vdW-DF2, 0.50 (55%) in r²SCAN+rVV10, 0.35 (39%) in optB88-vdW and 0.16 (18%) in RPBE. On average rev-vdW-DF2 put the 7 from the gas 0.56 eV (77%) too low, the 5 splittings on the surface 0.29 eV (31%) too low and the 3 recombinations 0.28 eV (22%) too high. In rev-vdW-DF2, 29 differences between them of over 0.2 eV (0.87 on average) were 58% off, and 86% had the right sign. So rev-vdW-DF2 missed our pass mark (0.2 eV and 25%, with differences under 50% off and 85% right in sign). RPBE met it. Trends between faces are barely tested. No measured case had a halogen, a precursor or a large ligand, or was on Mo or a silicide. In all 26 whole reactions that were checked against tabulated enthalpies (of metal halides, carbonyls and RuO₄), all four methods put the way from the gaseous precursor to the film too far uphill, by a mean 1.6 to 1.9 eV a molecule (47% to 57% of the mean size). Their spread doesn't show this error, and how it's shared among the steps is unknown."], "members": [{"member": "Al₃Ti(110)", "note": "Ti(N(CH3)2)* had the program's warning on its electronic state: unconfirmed state. The top had the program's warning on its electronic state: unconfirmed state.", "rev-vdW-DF2": 0.87, "r²SCAN+rVV10": 0.95, "optB88-vdW": 0.87, "RPBE": 0.87}, {"member": "C49-TiSi₂(021)", "rev-vdW-DF2": 1.42, "r²SCAN+rVV10": 1.38, "optB88-vdW": 1.42, "RPBE": 1.72}, {"member": "C54-TiSi₂(111)", "note": "On a rigid slab the saddle has no imaginary mode, so its lowest one is left out of the rates. The top moves an atom of the slab by 0.98 Å, so it doesn't simply lie on the face as that was cut.", "r²SCAN+rVV10": 1.27, "optB88-vdW": 1.18, "RPBE": 1.44}, {"member": "C54-TiSi₂(131)", "rev-vdW-DF2": 1.15, "r²SCAN+rVV10": 1.28, "optB88-vdW": 1.11, "RPBE": 1.13}, {"member": "TiN(100)", "rev-vdW-DF2": 1.35, "r²SCAN+rVV10": 1.45, "optB88-vdW": 1.32, "RPBE": 1.27}, {"member": "TiSi(210)", "rev-vdW-DF2": 1.15, "r²SCAN+rVV10": 1.2, "optB88-vdW": 1.11, "RPBE": 1.04}, {"member": "Ti₅Si₃(0001)", "note": "Ti(N(CH3)2)* has no spin in r²SCAN+rVV10, which would make the slab a stronger magnet. Its energy includes rev-vdW-DF2's change with spin less the clean slab's, of -0.03 eV. Ti(N(CH3)2)* had the program's warning on its electronic state: unconfirmed state. Ti* has no spin in r²SCAN+rVV10, which would make the slab a stronger magnet. Its energy includes rev-vdW-DF2's change with spin less the clean slab's, of -0.09 eV. N(CH3)2* has no spin in r²SCAN+rVV10, which would make the slab a stronger magnet. Its energy includes rev-vdW-DF2's change with spin less the clean slab's, of -0.04 eV. N(CH3)2* had the program's warning on its electronic state: unconfirmed state. The top has no spin in r²SCAN+rVV10, which would make the slab a stronger magnet. Its energy includes rev-vdW-DF2's change with spin less the clean slab's, of -0.05 eV. The top had the program's warning on its electronic state: unconfirmed state.", "rev-vdW-DF2": 0.64, "r²SCAN+rVV10": 0.71, "optB88-vdW": 0.6, "RPBE": 0.55}, {"member": "γ-TiAl(110)", "note": "Ti(N(CH3)2)* has a moment, but r²SCAN+rVV10 would make the whole slab a magnet. So that method ran without spin, and its energy includes rev-vdW-DF2's change with spin, of -0.01 eV. Ti* has a moment, but r²SCAN+rVV10 would make the whole slab a magnet. So that method ran without spin, and its energy includes rev-vdW-DF2's change with spin, of -0.03 eV. The top has a moment, but r²SCAN+rVV10 would make the whole slab a magnet. So that method ran without spin, and its energy includes rev-vdW-DF2's change with spin, of -0.04 eV. The top has a moment in RPBE that differs from rev-vdW-DF2's by over 2 μB, so that energy may include the slab's own magnetism.", "rev-vdW-DF2": 1.03, "r²SCAN+rVV10": 1.15, "optB88-vdW": 1.03, "RPBE": 1.02}]}]}